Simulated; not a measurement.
{"formula": "Ag6(TeO6)(O2)", "space_group": "R-3", "property": "magnetic ground state among collinear orders", "method": {"name": "r²SCAN", "program": "dft", "known_error": "On insulators without a U in our tests, it told rightly whether a magnet has a net moment or is an antiferromagnet in 124 of 135, missed measured ordered moments by 0.4 μB on average, and gave an order to 9 of 22 that really have none. Its competing phases and elements may have used one too. Put on one zero, their energies agreed within 0.13 meV per atom in nine of ten, but about one magnetic run in fifty ended in another state."}, "notes": ["The moments are spins alone, and a site's is that within a sphere whose radius is about 0.4 of its atom's shortest bond.", "A label such as O1 counts that element's sites, in the structure's order.", "The values with spin–orbit coupling rest on a further run, with no atom moved and the spins started along c. All the others leave it out.", "The ground state's band edges weren't searched for again with spin–orbit coupling, so its gap with that may be too wide. The ground state's two gaps alone don't show whether spin–orbit coupling has inverted the bands.", "Where the moments lie on non-metals, the gap in r²SCAN can be far narrower than a hybrid functional's."], "caution": "Some of these results are doubtful; see the notes after them.", "values": {"magnetic_order": "antiferromagnetic", "kind_of_order_is_decided_in_this_method": true, "net_moment_μB_per_formula_unit": 0.0, "site_moments_μB": {"Ag": [0.09, -0.09], "O1": [0.34, -0.34], "O2": 0.0}, "with_spin_orbit": {"sizes_of_spin_moments_μB": {"O": {"from": 0.01, "to": 0.34}}}, "without_it_on_the_same_k_points": {"sizes_of_spin_moments_μB": {"O": {"from": 0.01, "to": 0.34}}}, "list_of_orders": [{"order": "spins opposed in half of the O1–O1 pairs at 5.41 Å", "energy_meV_per_magnetic_atom": -17.1}, {"order": "the ground state's order (spins opposed in 1/3 of the O1–O1 pairs at 5.41 Å)", "energy_meV_per_magnetic_atom": -13.3}, {"order": "spins opposed in all of the O1–O1 pairs at 5.41 Å", "energy_meV_per_magnetic_atom": -5.4}, {"order": "parallel spins", "energy_meV_per_magnetic_atom": 0}]}, "structure": {"cell": {"a": 8.895, "c": 9.121}, "sites": [["Ag", "18f", 0.0387, 0.2549, 0.6941], ["Te", "3a", 0, 0, 0], ["O", "6c", 0, 0, 0.4272], ["O", "18f", 0.0913, 0.2087, 0.1211]], "relaxed_in": "r²SCAN", "starting_structure": "a calculated one from the Alexandria database"}, "ground_state": {"method": "r²SCAN", "program": "dft", "energy_above_hull_meV_per_atom": 42}, "notes_on_the_results": {"notes": ["By their coarse meshes of k-points, the list's energies can be several meV off.", "Spins are parallel out to 1.33 Å, and opposed in 1/3 of the O1–O1 pairs at 5.41 Å and in 1/3 at 5.97 Å.", "No state is clearly lower than this one, of those found from nine collinear starts. The list's distances and energies, per magnetic atom, are from rougher runs with fewer k-points, on the structure relaxed from parallel spins. With the full k-points, and relaxed only where that promised a gain, this state lies 13.1 meV per magnetic atom below parallel spins. Relaxing this order promised next to no gain, so its structure is the one to which the parallel start relaxed. The list leaves out the state without moments, which lies at +77. The atoms that count as magnetic here are 1/4 of the O."]}}